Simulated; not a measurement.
{"formula": "BPO4", "space_group": "I-4", "property": "point defect", "of": {"defect": "F on O's site"}, "method": {"name": "HSE06 supercell at one k-point, with the atoms held where r²SCAN left them after a search in PBEsol, and corrected for its size", "program": "VASP 6.6.1, with our DFT code for the band gap and the permittivities, and pydefect 0.10.1 for the correction", "known_error": "Twenty donors' levels were 0.13 eV from measured ones on average, but the eight deeper than 0.1 eV were 0.3 off and the worst 1.2."}, "notes": ["Charges from +1 to −1 were calculated, in a supercell of 78 atoms whose images lie 9.7 Å apart. There, at one mean-value k-point, away from Γ, VASP relaxed twelve defect structures with PBEsol, and then, with r²SCAN, the best at each charge that the defect held. A relaxation stops, often at its first step in the second functional, once it is predicted to gain under 4 meV more in the first or 8 meV in the second, and that gain is counted. One that runs out of steps may have up to 50 meV left. The size correction (after Kumagai and Oba) uses a static permittivity of 4.6 to 5.1 by axis.", "Only the nearest neighbours are listed, so longer bonds may be left out.", "The remaining notes are on the crystal's structure and ground state.", "The gap in r²SCAN is typically 20 to 30% too narrow, by our tests."], "caution": "Some of these results are doubtful; see the notes after them.", "values": {"host_band_gap_eV": 9.52, "stable_charges": [1, -1], "transition_levels": [{"charges": "+1/-1", "above_valence_band_eV": 5.43, "below_conduction_band_eV": 4.08}]}, "structure": {"cell": {"a": 4.351, "c": 6.66}, "sites": [["B", "2a", 0, 0, 0], ["P", "2c", 0, 0.5, 0.25], ["O", "8g", 0.1387, 0.2414, 0.1231]], "relaxed_in": "r²SCAN", "starting_structure": "a measured one from the Crystallography Open Database"}, "ground_state": {"method": "r²SCAN", "program": "our DFT code", "energy_above_hull_meV_per_atom": 0, "magnetic_order": "none"}, "notes_on_the_results": {"notes": ["VASP then ran HSE06 on three of the defect's structures and on the perfect cell, with the atoms held. Those are the states that were stable in r²SCAN or might become so, and the hybrid hasn't tested any other charge. The valence-band top is the perfect cell's highest level, moved by r²SCAN's step from its k-point to the true top, and the gap of 9.5 eV is HSE06's by our DFT code.", "As the Fermi level rises through the gap, the defect's charge goes from +1 to −1. (+1/−1) lies 5.43 eV above the valence-band top and 4.08 eV below the conduction-band bottom. It takes more than one electron at once (negative U), and there the charge 0 lies 0.32 eV higher.", "Counting from the valence-band top, the study from r²SCAN's energies, in the same gap, has (+1/−1) at 5.46 eV.", "At a charge of +1, it has 1 P at 1.55 Å, where O had 1 B at 1.46 Å and 1 P at 1.53 Å (of which 1 B is now 2.20 Å away), and lies 0.3 Å off the site. At a charge of −1, it has 1 B at 1.35 Å, where O had 1 B at 1.46 Å and 1 P at 1.53 Å (of which 1 P is now 2.99 Å away), and lies 0.3 Å off the site, and one P atom has moved 1.2 Å away from the defect's site.", "HSE06 often makes so wide a gap too narrow, by a few tenths of an eV or, in the widest, by over 2 eV, so levels may lie further from one edge or both than is given, and one just inside the true gap may be missed."]}, "run_times": {"this_property": ["Our DFT code, r²SCAN single point (6 atoms, 144 k-points): 3 s on 4 vCPUs (AMD EPYC).", "Our DFT code, HSE06 single point with band energies (6 atoms, 75 k-points, bands at 4 k-points): 16 s on 16 vCPUs (AMD EPYC).", "Our DFT code, r²SCAN single point with band energies (6 atoms, 7×7×7 k-mesh, bands at 4 k-points): 8 s on 4 vCPUs (AMD EPYC).", "Our DFT code, r²SCAN DFPT Γ-point phonons, permittivity and Born charges with their ground state (6 atoms, 144 k-points, further k-points of its own for the field's response): 12 s on 4 vCPUs (AMD EPYC).", "pydefect, finite-size charge corrections, 13 runs: 2 to 3 s each on 4 vCPUs (AMD EPYC), summing to 28 s.", "Its runs, timed or not, include those on the perfect crystal, and the semilocal search for the defect's structures."]}}